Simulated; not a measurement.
{"step": "Cu(Cp)* → Cu(cyclo[CCHCHCHCH])* + H*", "abbreviations": {"Cp": "cyclopentadienyl, C5H5"}, "face": "θ-CuAl₂(001)", "about": "Part of a network of reactions for the thermal atomic layer deposition of CuAl2 on itself. The slab was cut from the crystal at rev-vdW-DF2's lattice (a = 6.044, c = 4.870 Å), and is 7.1 Å thick, with its lowest 55% of atoms held and Al outermost. In rev-vdW-DF2 it had the lowest surface energy of 29 endings of 9 low-index faces that aren't polar, each in its smallest cell, at chemical potentials midway between those of the film's equilibria with its two neighbouring solids. In rev-vdW-DF2's tests of this slab with Cl, CO and an adatom, a finer k-mesh than the energies' moved an energy of adsorption by up to 0.07 eV (5.8%), a wider cell (where the site was the same) by 0.02 eV (1.8%), and more held layers by 0.10 eV (8.0%), where the percentages are of those energies' mean size. The film is taken to be this form of the crystal, though it may grow in another, or be amorphous.", "method": "Plane-wave PAW DFT in our DFT code. rev-vdW-DF2 made the structures and vibrations, from starts that learned potentials proposed, and r²SCAN+rVV10, optB88-vdW and RPBE are single points on those structures. optB88-vdW is close kin to rev-vdW-DF2, so their agreement shows little, and RPBE has no dispersion, so it binds large fragments too weakly. A star marks what is adsorbed. Each fragment is alone in its cell on a clean face, where a film that grows is crowded and rough. Energies are electronic, with no zero-point energy unless they say so. The slab is Al64Cu24, with its lowest 48 atoms held, in a cell of 1.46 nm² by 25 Å, with a dipole correction. Its k-mesh is 3×3 for structures and 3×3 for energies, which are extrapolated from a Gaussian smearing of 0.2 eV. Each energy had a search for lower electronic states. rev-vdW-DF2's also tested for a magnet, and the other methods have spin only where it found one. Wavenumbers are with the slab held still, so by the reduced mass the stretch of a bond to one of its atoms is too low, by up to about half where that atom is much the lighter. Reactants and products are each at their lowest found, and apart, from runs that aren't among those timed here. Atoms count as bonded within 1.22 times the sum of their covalent radii plus 0.1 Å, and hollows of different stacking aren't told apart.", "search": "The learned potential PET-MAD began 18 scans and 40 guesses with the bonds half made, and refined the lowest, which it also tried at 24 other places. Another learned potential climbed from 32 copies of the lowest tops. DFT tried 4 of the lowest paths, and a lower one may exist. Moves between sites and conformers are taken to be faster than the step. One calculator jumped between all these structures, which is the likely cause of any warning on its trajectory's energy.", "known_errors": ["Against 15 barriers of small molecules on Ru, Rh, Ir and NiAl, derived from measurements (three are those of functionals that match molecular beams, one of them RPBE), the mean absolute error was 0.41 eV (46% of the mean size) in rev-vdW-DF2, 0.50 (55%) in r²SCAN+rVV10, 0.35 (39%) in optB88-vdW and 0.16 (18%) in RPBE. On average rev-vdW-DF2 put the 7 from the gas 0.56 eV (77%) too low, the 5 splittings on the surface 0.29 eV (31%) too low and the 3 recombinations 0.28 eV (22%) too high. In rev-vdW-DF2, 29 differences between them of over 0.2 eV (0.87 on average) were 58% off, and 86% had the right sign. So rev-vdW-DF2 missed our pass mark (0.2 eV and 25%, with differences under 50% off and 85% right in sign). RPBE met it. Trends between faces are barely tested. No measured case had a halogen, a precursor or a large ligand, or was on Mo or a silicide.", "In all 26 whole reactions that were checked against tabulated enthalpies (of metal halides, carbonyls and RuO₄), all four methods put the way from the gaseous precursor to the film too far uphill, by a mean 1.6 to 1.9 eV a molecule (47% to 57% of the mean size). Their spread doesn't show this error, and how it's shared among the steps is unknown.", "A random 162 steps were searched again on PET-MAD alone, about three times as hard and from another seed. In rev-vdW-DF2 its top was over 0.1 eV lower (about 14% of a typical barrier) in 24, and that much higher in 11. Only 10 of the lower ones were converged saddles that lead to the products, and those were at most 0.5 eV lower.", "As a test of the program alone, VASP made r²SCAN+rVV10 single points on the same structures for 1099 steps of smaller fragments without spin. Its barriers differed from our DFT code's by a mean 0.004 eV (0.6% of their mean size), and by at most 0.03."], "outcome": "The top is a saddle that was converged on DFT's forces, with a negative curvature along its mode. DFT relaxations from its two sides gave the structures before and after it. Those could stop at 0.05 eV/Å, so either may be a shelf and no true minimum.", "top_above_the_reactants_eV": {"rev-vdW-DF2": 1.37, "r²SCAN+rVV10": 1.4, "optB88-vdW": 1.41, "RPBE": 1.84, "range": "0.47 eV, 31% of their mean size (0.04 eV without RPBE)"}, "reaction_energy_eV": {"rev-vdW-DF2": 0.1, "r²SCAN+rVV10": 0.11, "optB88-vdW": 0.07, "RPBE": 0.5, "range": "0.43 eV, 221% of their mean size (0.04 eV without RPBE)", "signs": "agree"}, "rates": {"about": "By transition-state theory, at kT/h over the highest in free energy of the top and the two sides, with no tunnelling, diffusion or count of equivalent paths. Where two fragments meet, a constant is per site, and is to be multiplied by both coverages. The adsorbate's atoms vibrate harmonically on a rigid slab, with imaginary modes and those under 50 cm⁻¹ raised to that, which understates the entropy of what is loosely bound.", "°C": [200, 300, 400], "forward": {"rev-vdW-DF2_zero_point_change_to_the_top_eV": -0.23, "rev-vdW-DF2_prefactor_over_the_top_at_300_°C_per_s": "5.8e+11", "log10_rate_constant_per_s": {"rev-vdW-DF2": [-0.5, 1.7, 3.3], "r²SCAN+rVV10": [-0.8, 1.4, 3.0], "optB88-vdW": [-0.9, 1.4, 3.0], "RPBE": [-5.5, -2.4, -0.2], "range": [5.0, 4.1, 3.5], "range_without_RPBE": [0.4, 0.3, 0.3]}}, "backward": {"rev-vdW-DF2_zero_point_change_to_the_top_eV": -0.05, "rev-vdW-DF2_prefactor_over_the_top_at_300_°C_per_s": "5.0e+12", "log10_rate_constant_per_s": {"rev-vdW-DF2": [-0.3, 2.0, 3.6], "r²SCAN+rVV10": [-0.6, 1.7, 3.4], "optB88-vdW": [-1.1, 1.4, 3.1], "RPBE": [-1.1, 1.3, 3.0], "range": [0.8, 0.7, 0.6], "range_without_RPBE": [0.8, 0.6, 0.5]}}}, "in_rev-vdW-DF2": {"apart": {"Cu(Cp)*": "Cu to 3 Al", "Cu(cyclo[CCHCHCHCH])*": "Cu to 4 Al and 1 Cu; C to 1 Al (×3)", "H*": "H to 1 Al"}, "along_the_path": {"before": {"eV_against_the_top_on_the_structures_mesh": -1.35, "parting_C8–H9_Å": 1.11, "bonded": "Cu to 4 Al and 1 Cu; C to 1 Al (×3)"}, "top": {"eV_against_the_top_on_the_structures_mesh": 0.0, "parting_C8–H9_Å": 1.66, "bonded": "Cu to 4 Al and 1 Cu; C to 1 Al (×2); C to 2 Al; H to 1 Al"}, "after": {"eV_against_the_top_on_the_structures_mesh": -0.96, "parting_C8–H9_Å": 3.18, "bonded": "Cu to 4 Al and 1 Cu; C to 1 Al (×3); H to 2 Al"}}, "at_the_top": {"bonds_to_the_slab_Å": {"Cu1–Cu(s)": [2.4], "Cu1–Al(s)": [2.49, 2.5, 2.82, 2.87], "C6–Al(s)": [2.19], "C8–Al(s)": [2.03, 2.23], "H9–Al(s)": [1.75], "C10–Al(s)": [2.11]}, "own_bonds_Å": {"Cu1–C2": 2.2, "Cu1–C4": 2.25, "C2–C4": 1.4, "C4–C6": 1.45, "C6–C8": 1.46, "C2–C10": 1.47, "C8–C10": 1.5}, "bader_charge_e": -2.43, "bader_charges_e": {"Cu1": -0.39, "C2": -0.12, "C4": -0.1, "C6": -0.37, "C8": -0.8, "C10": -0.48}, "work_function_eV": {"clean": 4.06, "with_it": 3.85}, "d_band_centre_of_the_bonded_atoms_when_clean_eV": -3.8, "largest_move_of_a_slab_atom_Å": 0.47, "wavenumbers_cm-1": "1017i 92 101 111 149 175 204 241 277 334 557 565 613 666 710 755 798 802 851 949 966 1009 1055 1095 1201 1271 1316 1357 1414 3020 3078 3105 3122", "structure_Å": "Cu1 0.00 0.00 1.36; C2 -1.20 0.97 2.93; H3 -0.50 1.48 3.59; C4 -1.52 -0.39 2.98; H5 -1.06 -1.13 3.63; C6 -2.67 -0.64 2.13; H7 -3.26 -1.56 2.18; C8 -3.14 0.62 1.57; H9 -4.63 1.19 2.01; C10 -2.14 1.65 2.02; H11 -2.52 2.63 2.31; Cu(s) -0.30 0.19 -1.01; Al(s) -2.39 -0.73 -0.03; Al(s) -1.25 2.24 0.19; Al(s) 0.71 -2.01 0.07; Al(s) 1.79 1.24 0.14; Al(s) -4.53 1.31 0.27"}}, "run_times": ["a search for a fragment's poses with the learned potential PET-MAD (99 atoms): 924 s on 16 vCPUs (Intel Xeon).", "a search for a step's saddles with the learned potential PET-MAD (99 atoms): 900 s on 16 vCPUs (AMD EPYC).", "rev-vdW-DF2 search for a saddle and its ends in our DFT code, with the learned potential PET-MAD choosing the steps, 2 runs (99 atoms): 521 to 1,166 s each on 16 vCPUs (AMD EPYC).", "rev-vdW-DF2 relaxation of a slab in our DFT code (88 atoms): 45 s on 16 vCPUs (AMD EPYC).", "rev-vdW-DF2 single point on a slab in our DFT code, with a search for lower electronic states, 3 runs (88 to 99 atoms): 29 to 282 s each on 16 vCPUs (AMD EPYC).", "r²SCAN+rVV10 single point on a slab in our DFT code, with a search for lower electronic states, 2 runs (88 to 99 atoms): 112 to 171 s each on 16 vCPUs (AMD EPYC).", "optB88-vdW single point on a slab in our DFT code, with a search for lower electronic states, 2 runs (88 to 99 atoms): 32 to 48 s each on 16 vCPUs (AMD EPYC).", "RPBE single point on a slab in our DFT code, with a search for lower electronic states, 2 runs (88 to 99 atoms): 34 to 56 s each on 16 vCPUs (AMD EPYC).", "searches for saddles and their ends with a learned potential, and not DFT (99 atoms): 21 s on one shared H100.", "rev-vdW-DF2 force constants of an adsorbate by finite differences in our DFT code, 2 runs (99 atoms): 775 to 1,191 s each on 16 vCPUs (AMD EPYC)."]}